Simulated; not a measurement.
{"formula": "RbCuC2", "space_group": "P4_2/mmc", "property": "effective masses", "method": {"name": "r²SCAN without spin–orbit coupling or phonons, as the bare bands' conductivity masses, averaged over each edge's carriers at 300 K", "program": "The DFT code and BoltzTraP2 26.3.1", "known_error": "In our tests against HSE06 with spin–orbit coupling, r²SCAN's mean masses were 8% off for the electrons of 12 semiconductors and 13% off for the holes of nine, which were mostly too light."}, "notes": ["A carrier's mass is the harmonic mean over directions.", "The distance to the next band is the least at one k-point, among the states within 0.1 eV of the edge.", "Spin–orbit coupling splits a degenerate valence top, and can make the holes' density-of-states mass lighter.", "Values are capped at 50 mₑ. A heavier mass is only rough, and the interpolation's noise can make it far too light.", "The remaining notes are on the crystal's structure and ground state.", "In an intermetallic compound, boride, carbide or silicide of a transition metal, the gap in r²SCAN can be too wide as well as too narrow."], "values": {"electron_mass_mₑ": 0.45, "electron_masses_by_direction_mₑ": {"in the ab plane": 0.45, "along c": 0.46}, "electron_density_of_states_mass_mₑ": 0.44, "effective_density_of_conduction_states_at_300_K_per_cm3": 7.3e+18, "conduction_bottom_at": "M", "distance_to_the_next_conduction_band_eV": 0.08, "hole_mass_mₑ": 1.3, "hole_masses_by_direction_mₑ": {"in the ab plane": 0.89, "along c": "over 50"}, "hole_density_of_states_mass_mₑ": 8.9, "effective_density_of_valence_states_at_300_K_per_cm3": 6.7e+20, "valence_top_at": "M", "distance_to_the_next_valence_band_eV": 0.0}, "structure": {"cell": {"a": 4.892, "c": 8.334}, "sites": [["Rb", "2e", 0, 0, 0.25], ["Cu", "2b", 0.5, 0.5, 0], ["C", "4k", 0.1274, 0.5, 0.5]], "relaxed_in": "r²SCAN", "starting_structure": "a measured one from the Crystallography Open Database"}, "ground_state": {"method": "r²SCAN", "program": "dft", "energy_above_hull_meV_per_atom": 264, "magnetic_order": "none"}, "notes_on_the_results": {"notes": ["Holes, whose edge lies at M: 0.89 mₑ in the ab plane and 79 along c, with a harmonic mean of 1.33. Their density-of-states mass, with all bands and valleys, is 8.89 mₑ. Two bands meet at the edge, to within 5 meV."]}, "run_times": {"this_property": ["r²SCAN single point with band energies, 2 runs (8 atoms, 75 k-points): 4 s (bands at 1 k-point) and 8 s (bands at 40 k-points) on 4 vCPUs (AMD EPYC).", "r²SCAN single point with band energies, 5 runs (8 atoms, 75 k-points): from 6 s (bands at 252 k-points) to 8 s (bands at 320 k-points) on 16 vCPUs (AMD EPYC), summing to 36 s.", "BoltzTraP2, band interpolation and Boltzmann transport (8 atoms, 7 bands, 677 irreducible k-points): 19 s on 4 vCPUs (AMD EPYC).", "Together these used 12 vCPU-minutes."]}}